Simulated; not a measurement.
{"step": "Si–O + a free H atom → Si• + H–O", "site": "one of the stack's own Si–O bonds", "place": "2.1 Å into the amorphous SiO₂ from interface 1, amorphous InGaZnO₄ under amorphous SiO₂", "stack": "amorphous SiO₂ on amorphous InGaZnO₄ (model 2)", "series": ["the reactions of one bond (at Si168–O207, one of the stack's own Si–O bonds) in a stack of amorphous SiO₂ on amorphous InGaZnO₄ (model 2), by the reagent"], "model": "The clean cell has 245 atoms and is 11.0 × 11.0 Å in the plane. It repeats 14 Å of amorphous InGaZnO₄ and 13 Å of amorphous SiO₂, with no vacuum. The periodic stack has 14 Å of amorphous InGaZnO₄ and 13 Å of amorphous SiO₂, with two abrupt interfaces and no hydrogen. Both glasses were melted and quenched together, with walls to keep their cations from mixing, on the learned potential NEP89, and then annealed on the learned potential PET-MAD, while a restraint kept the layers from polarising along the normal. This one was chosen from 8 that r²SCAN relaxed, by their energies, gaps, built-in fields and odd coordinations. r²SCAN aged it by keeping whichever of 280 local disturbances lowered it, and relaxed its atoms and its period at a fixed area. It is one model of many possible local structures.", "method": "Plane-wave PAW DFT in our DFT code, with waves that fade out about a cutoff of 510 eV and end at 561, the one k-point (¼, ¼, ¼) and 0.01 eV of Gaussian smearing. A model of springs sketched routes for this step, with its possible partners and the sides from which they meet. A learned potential followed those, and proposed 3 routes. The meta-GGA r²SCAN took a single point at each one's top, and relaxed the ends of each, with all atoms free in a fixed lattice. It ran a climbing-image nudged elastic band of five inner images on 1 of them. The screened hybrid HSE06 then relaxed that route's ends and band again. The values in the double range-separated hybrid HISS and the long-range corrected hybrid LC-ωPBE are single points on HSE06's structures. The values in r²SCAN+rVV10 and the GGA RPBE are single points on r²SCAN's structures. The periodic images of each stage's fitted dipole are removed by this study's own model of layered dielectrics. Every functional's start, top and end were solved with a search for lower electronic states. This is one step at one site of one model, and another mechanism can be lower. The energies have no vibrations, tunnelling or temperature.", "known_errors": "Against 10 measured activation energies of H₂'s reaction with dangling bonds and of the H's loss, with zero-point terms, HSE06 was 0.35 eV off on average (16% of their size). That missed our marks, but beat predicting no change between like cases. The others' mean misses were: HISS 0.36 eV (17%), r²SCAN 0.39 eV (18%). At the Si and Ge of a channel, its barriers counted from H₂ in the gas were on average 0.33 eV too low (21%), and its energies to free an H atom 0.48 eV too high (18%). Some of the measured barriers count from H₂ dissolved in the oxide, which could move that first error by 0.1 eV (6%) either way. Those are all in Si, SiGe, SiC or SiO₂, and no other material's, passivant's or step's energy was checked. In 162 cases drawn at random, a wider search from another seed found a top over 0.1 eV lower in r²SCAN for 11, by up to 1.05 eV (65% of its barrier). In 124 cases, VASP's r²SCAN barrier on the same structures differed by 0.01 eV on average (0.9%).", "notes": ["In HSE06 and r²SCAN the program warned that an end may lie above its minimum, which would make the barrier from it too low.", "In HSE06 the path from the start has to climb at least 1.43 eV out of a well past the top, which is more than its barrier. So no rate is given that way.", "In HSE06 and r²SCAN the top still has the start's bonds unstretched. They change between other images, where a top of their own wasn't climbed, and could be higher.", "In HSE06 the path passes a well of at least 1.43 eV, so it is more than one step, and only one of its tops was climbed.", "In HSE06 the path dips at least 0.63 eV under its start on that side of the top, so the barrier from that dip is higher.", "In HSE06 the path dips at least 1.43 eV under its end on that side of the top, so the barrier from that dip is higher.", "In r²SCAN the path passes a well of at least 0.35 eV, so it is more than one step, and only one of its tops was climbed.", "In r²SCAN the path dips at least 0.35 eV under its end on that side of the top, so the barrier from that dip is higher."], "conventions": "The reaction energy is the end's less the start's. Each is this route's own local minimum, with the reactants or the products side by side, and their lowest form can lie well under it. Atoms keep their numbers in the clean stack, but for added ones and the site's own H, which follow those, and z runs across the layers. Each near atom is given in one periodic image, so a bond may cross the cell's edge. An IAO charge is an atom's charge in our DFT code's intrinsic atomic orbitals.", "bonds_in_HSE06": {"broken": ["Si168–O207"], "formed": ["O207–H246"]}, "barrier_eV": {"HSE06": 0.84, "HISS": 1.02, "LC-ωPBE": 1.0, "r²SCAN": 0.81, "r²SCAN+rVV10": 0.83, "RPBE": 0.7}, "reverse_barrier_eV": {"HSE06": 0.52, "HISS": 0.56, "LC-ωPBE": 0.57, "r²SCAN": 0.42, "r²SCAN+rVV10": 0.43, "RPBE": 0.52}, "reaction_energy_eV": {"HSE06": 0.32, "HISS": 0.45, "LC-ωPBE": 0.42, "r²SCAN": 0.39, "r²SCAN+rVV10": 0.4, "RPBE": 0.18}, "eV over the neutral site alone and a free H atom": {"start": {"HSE06": 0.13, "HISS": 0.11, "LC-ωPBE": 0.13, "r²SCAN": -0.03, "r²SCAN+rVV10": -0.11, "RPBE": 0.3}, "top": {"HSE06": 0.98, "HISS": 1.12, "LC-ωPBE": 1.12, "r²SCAN": 0.79, "r²SCAN+rVV10": 0.72, "RPBE": 1.0}, "end": {"HSE06": 0.46, "HISS": 0.56, "LC-ωPBE": 0.55, "r²SCAN": 0.36, "r²SCAN+rVV10": 0.29, "RPBE": 0.48}}, "agreement_of_the_functionals": {"spread_of_the_barrier": "0.32 eV, or 38% of HSE06's barrier", "all_give_the_reaction_energy_one_sign": true}, "paths": {"HSE06": {"distance_along_it_angstrom": [0.0, 1.95, 3.74, 6.34, 8.77, 9.46, 11.68], "uncorrected_energy_eV": [0.0, -0.63, 0.84, 0.2, -1.11, -0.99, 0.32], "lengths_angstrom": {"Si168–O207": [1.73, 1.65, 1.72, 1.82, 3.25, 3.36, 3.25], "O207–H246": [2.79, 2.44, 1.43, 0.99, 0.98, 0.99, 1.0]}}, "r²SCAN": {"distance_along_it_angstrom": [0.0, 2.3, 3.99, 6.97, 8.21, 8.58, 10.68], "uncorrected_energy_eV": [0.0, 0.81, 0.25, 0.46, 0.54, 0.04, 0.39], "lengths_angstrom": {"Si168–O207": [1.73, 1.72, 1.78, 2.42, 3.3, 3.28, 3.22], "O207–H246": [2.79, 1.42, 1.03, 0.97, 1.0, 0.99, 1.0]}}}, "hydrogen's_vibrations_in_r²SCAN": {"moving_atoms_with_all_others_held": ["H246"], "harmonic_modes_per_cm": {"start": [251, 284, 428], "top": ["378i", 673, 1264], "end": [876, 1107, 2911]}, "zero_point_energy_to_add_eV": {"barrier": {"H": 0.06, "D": 0.043}, "reverse_barrier": {"H": -0.183, "D": -0.13}, "reaction_energy": {"H": 0.244, "D": 0.172}}}, "rates": {"about": "Estimates as (kT/h) exp(−barrier/kT), with any zero-point term above, and with no entropy or tunnelling. They are for atoms that already lie as at that end, so the supply of a reactant isn't in them. A barrier under 0.15 eV has none, nor has a path with no top between its ends, or an end that is held or that lies over a dip. The isotope ratio is from the harmonic partition functions of the modes above. An error of 0.1 eV is a factor of 18 at 125 °C, and of 6 at 400 °C.", "forward at 125 °C": {"log10_per_second": {"r²SCAN": 1.9, "r²SCAN+rVV10": 1.7, "RPBE": 3.3}, "spread_in_decades": 1.6, "rate_over_that_with_D_for_every_moving_H": 1.0}, "forward at 400 °C": {"log10_per_second": {"r²SCAN": 6.6, "r²SCAN+rVV10": 6.5, "RPBE": 7.5}, "spread_in_decades": 1.0, "rate_over_that_with_D_for_every_moving_H": 1.2}}, "electrons_in_HSE06": {"gap of amorphous InGaZnO₄, eV": 2.62, "start": {"iao_charges": {"H246": 0.01, "Si168": 1.8, "O207": -0.86}, "hirshfeld_spins": {"H246": 0.78}, "localised orbitals over the valence edge of amorphous InGaZnO₄": [{"eV": 0.01, "spin": "up", "filling": 1.0, "largest_shares": {"H246": 0.67}}]}, "top": {"iao_charges": {"H246": 0.11, "Si168": 1.81, "O207": -0.81}, "hirshfeld_spins": {"H246": 0.27, "O207": 0.23, "In28": 0.21, "O180": 0.09}, "localised orbitals over the valence edge of amorphous InGaZnO₄": [{"eV": 0.81, "spin": "up", "filling": 1.0, "largest_shares": {"H246": 0.37, "O207": 0.21, "O180": 0.1, "In28": 0.09}}, {"eV": 3.25, "spin": "down", "filling": 0.0, "largest_shares": {"H246": 0.22, "In28": 0.14, "O207": 0.12, "O180": 0.07}}]}, "end": {"iao_charges": {"H246": 0.4, "Si168": 1.35, "O207": -0.78}, "hirshfeld_spins": {"Si168": 0.61}, "localised orbitals over the valence edge of amorphous InGaZnO₄": [{"eV": 1.98, "spin": "up", "filling": 1.0, "largest_shares": {"Si168": 0.55, "O134": 0.11, "O193": 0.09}}, {"eV": 5.38, "spin": "down", "filling": 0.0, "largest_shares": {"Si168": 0.21, "O134": 0.03}}]}}, "ends_in_HSE06": {"start": [{"atom": "H246", "bonds_angstrom": {}}, {"atom": "Si168", "bonds_angstrom": {"O134": 1.576, "O218": 1.6, "O193": 1.603, "O207": 1.728}, "bond_angles_degrees": [103.9, 104.4, 104.8, 112.5, 112.9, 117.7]}, {"atom": "O207", "bonds_angstrom": {"Si153": 1.669, "Si168": 1.728, "In28": 2.221}, "bond_angles_degrees": [111.9, 120.2, 127.6]}], "end": [{"atom": "H246", "bonds_angstrom": {"O207": 0.997}}, {"atom": "Si168", "bonds_angstrom": {"O134": 1.594, "O193": 1.636, "O218": 1.662}, "bond_angles_degrees": [100.8, 103.5, 112.4]}, {"atom": "O207", "bonds_angstrom": {"H246": 0.997, "Si153": 1.658, "In28": 2.145}, "bond_angles_degrees": [109.9, 121.5, 128.3]}]}, "near_atoms_in_HSE06_angstrom": {"start": {"H246": [-1.69, 0.06, 1.06], "O207": [0.88, -0.66, 0.25], "In28": [0.47, 0.45, -1.63], "Si153": [1.66, 0.1, 1.52], "Si168": [0.18, -2.24, 0.23], "O180": [-0.83, 1.88, -0.84], "O134": [-1.34, -2.23, -0.17], "O195": [2.09, 1.57, 1.05], "O120": [-0.38, -1.22, -2.44], "O182": [0.66, 0.18, 2.76], "O241": [2.28, 1.59, -1.49], "O118": [-0.46, 2.87, 1.72], "O193": [0.19, -2.68, 1.77], "O218": [1.18, -3.11, -0.66], "O185": [2.93, -0.76, 1.93], "In36": [-2.04, -2.52, -2.02], "O116": [-1.57, -1.47, 3.38], "O204": [-4.15, 0.38, -0.14], "Si143": [-0.95, -2.87, 2.89], "O95": [-3.47, 1.55, 2.27], "Si154": [2.62, -3.66, -1.15], "Si164": [-4.62, 1.19, 1.19], "O136": [3.61, -3.51, 0.14], "O140": [-2.22, -3.86, 2.51], "O87": [-2.84, -4.58, -0.91], "O192": [-0.56, -5.16, -2.11]}, "top, those over 0.1 Å from the start": {"H246": [0.0, 0.0, 0.0], "O207": [1.03, -0.9, 0.43], "In28": [0.31, 0.64, -1.75], "Si153": [1.75, 0.03, 1.6], "Si168": [0.22, -2.41, 0.29], "O180": [-0.94, 2.13, -0.9], "O195": [2.14, 1.48, 1.01], "O120": [-0.43, -1.15, -2.51], "O241": [2.22, 1.65, -1.53], "O193": [0.16, -2.94, 1.79], "O218": [1.18, -3.27, -0.65], "O185": [3.01, -0.76, 2.09], "Si143": [-0.98, -2.97, 2.92]}, "end, those over 0.1 Å from the start": {"H246": [1.36, -1.47, 0.0], "O207": [1.28, -0.49, 0.14], "Si153": [1.86, 0.23, 1.52], "Si168": [-0.13, -3.41, 0.21], "O134": [-1.4, -2.55, -0.22], "O195": [2.2, 1.75, 1.1], "O182": [0.76, 0.2, 2.68], "O193": [0.13, -2.83, 1.72], "O218": [1.24, -2.97, -0.61], "O185": [3.13, -0.58, 1.98], "O95": [-3.37, 1.7, 2.18], "Si164": [-4.53, 1.14, 1.2], "O87": [-2.91, -4.65, -0.94]}}, "other_routes_in_r²SCAN": ["Its start had the H atom bonded to the stack, and not free."], "run_times": ["r²SCAN relaxation in our DFT code (245 atoms): 64 s on 16 vCPUs (AMD EPYC).", "r²SCAN single point with a search for lower states in our DFT code, 4 runs (245 to 246 atoms): 119 to 211 s each on 16 vCPUs (AMD EPYC).", "sketches of the reaction's routes from a model of springs: 3 s on 2 vCPUs (AMD EPYC).", "searches for saddles and their ends with a learned potential, and not DFT (246 atoms): 71 s on one shared H100.", "r²SCAN single point in our DFT code, 3 runs (246 atoms): 71 to 74 s each on 16 vCPUs (AMD EPYC).", "r²SCAN relaxation of a reaction's end in our DFT code, 8 runs (246 atoms): 107 to 457 s each on 16 vCPUs (AMD EPYC).", "r²SCAN elastic band in our DFT code (246 atoms): 2,318 s on 32 vCPUs (AMD EPYC).", "HSE06 relaxation in our DFT code (245 atoms): 499 s on 16 vCPUs (AMD EPYC).", "HSE06 single point with a search for lower states in our DFT code, 3 runs (245 to 246 atoms): 36 to 58 s each on one H200.", "HSE06 relaxation of a reaction's end in our DFT code (246 atoms): 349 s on 32 vCPUs (AMD EPYC).", "HSE06 relaxation of a reaction's end in our DFT code (246 atoms): 32 s on one H200.", "HSE06 elastic band in our DFT code (246 atoms): 503 s on one H200.", "HSE06 single point with a search for lower states in our DFT code (246 atoms): 41 s on one H100.", "HISS single point with a search for lower states in our DFT code, 3 runs (245 to 246 atoms): 51 to 71 s each on one H200.", "HISS single point with a search for lower states in our DFT code (246 atoms): 78 s on one H100.", "RPBE single point with a search for lower states in our DFT code, 4 runs (245 to 246 atoms): 85 to 188 s each on 16 vCPUs (AMD EPYC).", "r²SCAN+rVV10 single point with a search for lower states in our DFT code, 4 runs (245 to 246 atoms): 113 to 253 s each on 16 vCPUs (AMD EPYC).", "LC-ωPBE single point with a search for lower states in our DFT code (246 atoms): 67 s on one H200.", "LC-ωPBE single point with a search for lower states in our DFT code, 3 runs (245 to 246 atoms): 70 to 107 s each on one H100.", "r²SCAN displacements of hydrogen in our DFT code, 3 runs (246 atoms): 267 to 351 s each on 16 vCPUs (AMD EPYC)."]}